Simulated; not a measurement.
{"formula": "V6MnGe", "space_group": "Pm-3", "property": "magnetic ordering temperature, exchange couplings and magnons", "method": {"name": "r²SCAN linear response, with a classical Monte Carlo", "program": "The DFT code and UppASD 6.0.2"}, "notes": ["The spins are turned slightly, with all the electrons free to relax, and the energy is mapped on E = −Σ J e·e over pairs of unit vectors, so a positive J favours parallel spins.", "The Curie–Weiss temperature is much rougher than an ordering temperature, and can have the wrong sign where couplings compete.", "A coupling's neighbours are the number of such pairs that an atom of its first site has, on average.", "The remaining notes are on the crystal's structure and ground state.", "r²SCAN can give a metal moments that are too large, or that the real one lacks, and can choose the wrong order."], "caution": "Some of these results are doubtful; see the notes after them.", "values": {"curie_temperature_K": 266, "mean_field_temperature_K": 380, "curie_weiss_temperature_K": -546, "model_keeps_the_order": true, "magnon_bandwidth_meV": 259, "mean_spins_with_what_they_induce_μB": {"V": 0.35, "Mn": 2.05}, "chief_couplings": [{"pair": "V–V", "distance_Å": 2.3, "neighbours": 1, "spins": "parallel", "J_meV": -4.2}, {"pair": "V–V", "distance_Å": 2.42, "neighbours": 1, "spins": "parallel", "J_meV": -7.3}, {"pair": "V–V", "distance_Å": 2.89, "neighbours": 8, "spins": "parallel", "J_meV": -1.9}, {"pair": "V–Mn", "distance_Å": 2.62, "neighbours": 2, "spins": "opposed", "J_meV": -17.6}, {"pair": "V–Mn", "distance_Å": 4.27, "neighbours": 2, "spins": "opposed", "J_meV": -6.8}, {"pair": "V–Mn", "distance_Å": 5.39, "neighbours": 4, "spins": "opposed", "J_meV": -1.2}, {"pair": "Mn–Mn", "distance_Å": 4.71, "neighbours": 6, "spins": "parallel", "J_meV": -7.2}]}, "structure": {"cell": {"a": 4.713}, "sites": [["V", "6f", 0.2435, 0, 0.5], ["Mn", "1a", 0, 0, 0], ["Ge", "1b", 0.5, 0.5, 0.5]], "relaxed_in": "r²SCAN", "starting_structure": "a calculated one from the Alexandria database"}, "ground_state": {"method": "r²SCAN", "program": "dft", "energy_above_hull_meV_per_atom": 28, "magnetic_order": "ferrimagnetic"}, "notes_on_the_results": {"notes": ["In this calculation it is a metal.", "All of one atom's couplings add up to: V +25.1, Mn +288 meV. In such a sum each counts as positive where it favours this order. The model fades them out between 12 and 24 Å, and each sum is of the faded ones, though the chief couplings are given whole. In the model, parallel spins lie 95 meV per spin above this order, with the structure held.", "In the model this order is stable against every small turn, so no spiral, canting or other order lies lower.", "Pairs with the small moments of V carry 94% of the couplings. Such moments change their size as they turn, which the model leaves out, so the temperatures are rough. Couplings that oppose this order cancel 43% of those that favour it. The Monte Carlo's figure is sensitive to errors in that share.", "The magnons are from linear spin-wave theory without anisotropy, and long waves travel at 94 km/s. The higher magnons would be broadened by the electrons' spin flips.", "The response is on a k-mesh of 864 points, with a smearing of 0.1 eV.", "A metal's distant couplings converge slowly. In our test on 142 metals of up to 16 atoms, by the force theorem, a k-mesh 1.5 times as fine, with the couplings faded out by 36 Å, changed the mean-field temperature by a median 1%. It changed those stiffnesses and magnon speeds that we would give as values by a median 3%, and one in ten by over 14%, and it reversed the order's stability against small turns in 9 of the metals."]}, "run_times": {"this_property": ["r²SCAN single point (8 atoms, 128 k-points, spin-polarised, light settings): 5 s on 4 vCPUs (AMD EPYC).", "r²SCAN single point with exchange couplings (8 atoms, 864 k-points, spin-polarised): 8.7 min on 8 vCPUs (Intel Xeon).", "UppASD, classical Heisenberg Monte Carlo temperature scan with the model's ground state and spin waves (7 spins and 13,601 couplings per cell, supercells of some thousands of spins): 12 min on 4 vCPUs (AMD EPYC).", "Together these used 1.9 vCPU-hours."]}}